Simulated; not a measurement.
{"series": "decomposition of an adsorbed fragment, as a guest atom changes (reaction: PH₂* → PH* + H*; crystal: Si; face: (001)-2×1; cover of the other sites: none; other atom's group: H; at the two atoms of one dimer (Si–PH₂ and Si–H))", "what_changes": "a guest atom", "about": "These values are gathered from the members' own records, and the series may have further members that aren't given here. A pair of members is compared in the methods that have both. The methods disagree on it if two put it in opposite orders, each by more than any stated margin, and it's otherwise too close to tell if one is within that margin. Signs are counted likewise. A percentage is null where the mean size is within the margin. Agreement between methods doesn't show that they're right.", "quantities": [{"quantity": "the barrier from the lowest earlier minimum on the surface to the saddle, in eV", "methods_and_checks": ["Plane-wave PAW DFT on slabs in the DFT code, with no zero-point terms. A learned potential proposed the structures, r²SCAN+rVV10 converged them, and any other method is a single point on those. This sort of step missed our check against measurements. Against a barrier that we estimated from the measured lifetime of SiH₃ on Si(001) and an assumed prefactor, with zero-point terms added and the lowest of our mechanisms, r²SCAN+rVV10 was 0.34 eV too low (36% of its size). On the same structures the error was 0.34 eV (37%) in HSE06-D3(BJ), 0.53 eV (56%) in rev-vdW-DF2, 0.40 eV (43%) in RPBE. RPBE has no dispersion term, so can put a state that dispersion binds, as it does a large adsorbed molecule, far too high. The methods' agreement is therefore also counted without it."], "members": [{"member": "none", "note": "Its own record lists a doubt. In one of its states a bare dimer is flat, and the methods disagree on what that costs.", "r²SCAN+rVV10": 0.95, "HSE06-D3(BJ)": 1.16, "rev-vdW-DF2": 1.2, "RPBE": 1.26}, {"member": "with one C atom in the nearest like top site that isn't bonded to the site", "note": "Its own record lists a doubt. In one of its states a bare dimer is flat, and the methods disagree on what that costs.", "r²SCAN+rVV10": 0.9, "HSE06-D3(BJ)": 1.07, "rev-vdW-DF2": 1.01, "RPBE": 1.07}, {"member": "with one C atom just under the site", "note": "Its own record lists a doubt. ", "r²SCAN+rVV10": 0.81, "HSE06-D3(BJ)": 0.88, "rev-vdW-DF2": 0.78, "RPBE": 0.77}, {"member": "with one Ge atom in the nearest like top site that isn't bonded to the site", "note": "Its own record lists a doubt. In one of its states a bare dimer is flat, and the methods disagree on what that costs.", "r²SCAN+rVV10": 0.86, "HSE06-D3(BJ)": 1.03, "rev-vdW-DF2": 0.98, "RPBE": 1.01}, {"member": "with one Ge atom just under the site", "note": "Its own record lists a doubt. In one of its states a bare dimer is flat, and the methods disagree on what that costs.", "r²SCAN+rVV10": 0.83, "HSE06-D3(BJ)": 1.0, "rev-vdW-DF2": 0.94, "RPBE": 0.97}, {"member": "with one P atom in the nearest like top site that isn't bonded to the site", "note": "Its own record lists a doubt. In one of its states a bare dimer is flat, and the methods disagree on what that costs. The program warned of one of its states in rev-vdW-DF2 and RPBE.", "r²SCAN+rVV10": 0.84, "HSE06-D3(BJ)": 1.01, "rev-vdW-DF2": 0.96, "RPBE": 1.02}, {"member": "with one P atom just under the site", "note": "Its own record lists a doubt. In one of its states a bare dimer is flat, and the methods disagree on what that costs.", "r²SCAN+rVV10": 0.66, "HSE06-D3(BJ)": 0.87, "rev-vdW-DF2": 0.8, "RPBE": 0.82}], "agreement": {"margin": 0.03, "all methods but RPBE": {"on_each_member's_sign": {"agree": 7, "disagree": 0}, "on_each_pair's_order": {"agree": 14, "disagree": 0, "too_close_to_tell": 7}}, "all methods": {"on_each_member's_sign": {"agree": 7, "disagree": 0}, "on_each_pair's_order": {"agree": 14, "disagree": 1, "too_close_to_tell": 6}}, "HSE06-D3(BJ) against r²SCAN+rVV10": {"on_each_member's_sign": {"agree": 7, "disagree": 0}, "on_each_pair's_order": {"agree": 15, "disagree": 0, "too_close_to_tell": 6}, "mean_difference": 0.167, "mean_absolute_difference_as_percent_of_the_mean_size": 20.0, "mean_absolute_difference_in_changes_between_members_as_percent_of_their_mean_size": 46.3}, "rev-vdW-DF2 against r²SCAN+rVV10": {"on_each_member's_sign": {"agree": 7, "disagree": 0}, "on_each_pair's_order": {"agree": 14, "disagree": 0, "too_close_to_tell": 7}, "mean_difference": 0.117, "mean_absolute_difference_as_percent_of_the_mean_size": 15.0, "mean_absolute_difference_in_changes_between_members_as_percent_of_their_mean_size": 84.3}, "RPBE against r²SCAN+rVV10": {"on_each_member's_sign": {"agree": 7, "disagree": 0}, "on_each_pair's_order": {"agree": 15, "disagree": 1, "too_close_to_tell": 5}, "mean_difference": 0.153, "mean_absolute_difference_as_percent_of_the_mean_size": 19.7, "mean_absolute_difference_in_changes_between_members_as_percent_of_their_mean_size": 106.5}}}, {"quantity": "the largest rise on the whole way from the reactants to the products, any desorption included, in eV", "methods_and_checks": ["Plane-wave PAW DFT on slabs in the DFT code, with no zero-point terms. A learned potential proposed the structures, r²SCAN+rVV10 converged them, and any other method is a single point on those. This sort of step missed our check against measurements. Against a barrier that we estimated from the measured lifetime of SiH₃ on Si(001) and an assumed prefactor, with zero-point terms added and the lowest of our mechanisms, r²SCAN+rVV10 was 0.34 eV too low (36% of its size). On the same structures the error was 0.34 eV (37%) in HSE06-D3(BJ), 0.53 eV (56%) in rev-vdW-DF2, 0.40 eV (43%) in RPBE. RPBE has no dispersion term, so can put a state that dispersion binds, as it does a large adsorbed molecule, far too high. The methods' agreement is therefore also counted without it."], "members": [{"member": "none", "note": "Its own record lists a doubt. In one of its states a bare dimer is flat, and the methods disagree on what that costs.", "r²SCAN+rVV10": 0.95, "HSE06-D3(BJ)": 1.16, "rev-vdW-DF2": 1.2, "RPBE": 1.26}, {"member": "with one C atom in the nearest like top site that isn't bonded to the site", "note": "Its own record lists a doubt. In one of its states a bare dimer is flat, and the methods disagree on what that costs.", "r²SCAN+rVV10": 0.9, "HSE06-D3(BJ)": 1.07, "rev-vdW-DF2": 1.01, "RPBE": 1.07}, {"member": "with one C atom just under the site", "note": "Its own record lists a doubt. ", "r²SCAN+rVV10": 0.81, "HSE06-D3(BJ)": 0.88, "rev-vdW-DF2": 0.78, "RPBE": 0.77}, {"member": "with one Ge atom in the nearest like top site that isn't bonded to the site", "note": "Its own record lists a doubt. In one of its states a bare dimer is flat, and the methods disagree on what that costs.", "r²SCAN+rVV10": 0.86, "HSE06-D3(BJ)": 1.03, "rev-vdW-DF2": 0.98, "RPBE": 1.01}, {"member": "with one Ge atom just under the site", "note": "Its own record lists a doubt. In one of its states a bare dimer is flat, and the methods disagree on what that costs.", "r²SCAN+rVV10": 0.83, "HSE06-D3(BJ)": 1.0, "rev-vdW-DF2": 0.94, "RPBE": 0.97}, {"member": "with one P atom in the nearest like top site that isn't bonded to the site", "note": "Its own record lists a doubt. In one of its states a bare dimer is flat, and the methods disagree on what that costs. The program warned of one of its states in rev-vdW-DF2 and RPBE.", "r²SCAN+rVV10": 0.84, "HSE06-D3(BJ)": 1.01, "rev-vdW-DF2": 0.96, "RPBE": 1.02}, {"member": "with one P atom just under the site", "note": "Its own record lists a doubt. In one of its states a bare dimer is flat, and the methods disagree on what that costs.", "r²SCAN+rVV10": 0.66, "HSE06-D3(BJ)": 0.87, "rev-vdW-DF2": 0.8, "RPBE": 0.82}], "agreement": {"margin": 0.03, "all methods but RPBE": {"on_each_member's_sign": {"agree": 7, "disagree": 0}, "on_each_pair's_order": {"agree": 14, "disagree": 0, "too_close_to_tell": 7}}, "all methods": {"on_each_member's_sign": {"agree": 7, "disagree": 0}, "on_each_pair's_order": {"agree": 14, "disagree": 1, "too_close_to_tell": 6}}, "HSE06-D3(BJ) against r²SCAN+rVV10": {"on_each_member's_sign": {"agree": 7, "disagree": 0}, "on_each_pair's_order": {"agree": 15, "disagree": 0, "too_close_to_tell": 6}, "mean_difference": 0.167, "mean_absolute_difference_as_percent_of_the_mean_size": 20.0, "mean_absolute_difference_in_changes_between_members_as_percent_of_their_mean_size": 46.3}, "rev-vdW-DF2 against r²SCAN+rVV10": {"on_each_member's_sign": {"agree": 7, "disagree": 0}, "on_each_pair's_order": {"agree": 14, "disagree": 0, "too_close_to_tell": 7}, "mean_difference": 0.117, "mean_absolute_difference_as_percent_of_the_mean_size": 15.0, "mean_absolute_difference_in_changes_between_members_as_percent_of_their_mean_size": 84.3}, "RPBE against r²SCAN+rVV10": {"on_each_member's_sign": {"agree": 7, "disagree": 0}, "on_each_pair's_order": {"agree": 15, "disagree": 1, "too_close_to_tell": 5}, "mean_difference": 0.153, "mean_absolute_difference_as_percent_of_the_mean_size": 19.7, "mean_absolute_difference_in_changes_between_members_as_percent_of_their_mean_size": 106.5}}}, {"quantity": "the reaction energy, in eV"}]}